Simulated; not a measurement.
{"formula": "Co2Al5", "space_group": "P6_3/mmc", "property": "sound speeds, the Debye temperature, and rough estimates of the thermal conductivity", "method": {"name": "Christoffel's equation for sound, starting from the crystal as relaxed in LDA", "program": "dft", "run_in": "LDA", "by_quantity": ["Debye temperature, longitudinal speed of sound, transverse speed of sound: LDA, from the elastic constants"], "in_general": "The elastic constants, from strained cells in the ground state's own method, give the speeds and the Debye temperature. Cahill's model gives the conductivity of a glass, and Slack's formula a rough one for the crystal, with no scattering calculated and the anharmonicity guessed from Poisson's ratio. In our test on 51 measured crystals, with r²SCAN's elastic constants, Slack's was typically off by a factor of 2.6, either way. The ground state's own program gives the stresses. Our own scripts fit the elastic constants to them, and apply the published formulas."}, "values": {"longitudinal_sound_speed_of_a_polycrystal_in_km/s": 7.67, "shear_sound_speed_of_a_polycrystal_in_km/s": 4.53, "Debye_mean_of_the_sound_speeds_in_km/s": 5.02, "highest_sound_speed_in_any_direction_in_km/s": 8.01, "lowest_sound_speed_in_any_direction_in_km/s": 4.18, "acoustic_impedance_of_a_polycrystal_in_MRayl": 35.1, "Debye_temperature_from_the_elastic_constants_in_K": 634, "least_lattice_thermal_conductivity_at_300_K_by_Cahill's_model_in_W/(m_K)": 1.31, "lattice_thermal_conductivity_at_300_K_by_Slack's_formula_in_W/(m_K)": null}, "structure": {"cell": {"a": 7.54, "c": 7.447}, "sites": [["Co", "2c", "1/3", "2/3", 0.25], ["Co", "6h", 0.8728, 0.7456, 0.25], ["Al", "2a", 0, 0, 0], ["Al", "6h", 0.5325, 0.065, 0.25], ["Al", "12k", 0.1941, 0.3882, 0.0608]], "relaxed_in": "LDA", "starting_structure": "a measured one from the Crystallography Open Database"}, "notes_on_the_results": {"notes": ["Sound, from the elastic constants by the DFT code's LDA: in a polycrystal 7.67 km/s lengthwise and 4.53 in shear, from a bulk modulus of 144 GPa, a shear modulus of 94.1 GPa and a density of 4.58 g/cm³. Its acoustic impedance is 35.1 MRayl.", "The three waves' speeds in km/s are 7.48, 4.76 and 4.18 along a; 8.01, 4.76 and 4.76 along c. Over all directions they range from 4.18 to 8.01.", "Debye temperature: 634 K, from a mean speed of 5.02 km/s, which is over the single crystal's directions and weights the slowest waves most.", "Cahill's model gives 1.31 W/(m K) at 300 K for the conductivity that its lattice would have as a glass, which is roughly the least that it could have.", "In LDA it is a metal, whose electrons carry and scatter heat, so Slack's estimate is left out."]}, "run_times": {"this_calculation": ["LDA relaxation in a fixed cell for the elastic constants, 4 runs (28 atoms, 9×9×9 k-mesh): from 19 s (3 steps) to 3.6 min (5 steps) on 16 vCPUs, summing to 6.9 min."]}}